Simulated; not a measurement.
{"formula": "Ba2SnO4", "space_group": "I4/mmm", "property": "core-level shift in X-ray photoemission", "of": {"line": "Sn 3d", "reference": "white tin, in space group 141"}, "method": {"name": "r²SCAN without spin–orbit coupling, with a core electron taken out of one atom in a supercell of 56 atoms, and the valence electrons relaxed (ΔSCF). Our own script subtracts the reference crystal's result", "program": "VASP 6.6.1, with our DFT code and pydefect 0.10.1 for a charged supercell's images", "known_error": "In our tests on 16 lines of oxides with a gap, 11 shifts were 0.4 to 1.5 eV above the measured ones, by 1.1 on average, and the others, which were Ti's and those of the narrow-gap Bi₂O₂Se, were up to 0.8 below them."}, "notes": ["The hole leaves the supercell charged. The screening part includes a correction of +0.49 eV for its periodic images, with the electrons' permittivity of 4.0 to 4.1 that our DFT code gives in r²SCAN.", "Counted from the valence band's top, as the known error's measurements of such crystals are too, a shift tells as much of that top as of the atom's charge. Counted from the Fermi level, as most spectra are, the line would lie higher by up to that top's real distance from the conduction band. The top is r²SCAN's, whose error differs between kinds of state, so a small shift between two crystals with unlike tops may be the functional's.", "A positive shift is a higher binding energy than the reference's. The initial-state part is from the level's depth in the ground state, and the screening part is positive where the hole is screened less well than in the reference. Satellites, vibrations and surfaces are left out.", "The level's depth is from the crystal's own cell, and the screening part from two runs of the supercell with the same settings, with the hole and without. There the hole's atom is a species of its own, and the others may have softer PAW files.", "The reference was calculated at its measured structure.", "The remaining notes are on the crystal's structure and ground state.", "The gap in r²SCAN is typically 20 to 30% too narrow, by our tests."], "values": {"binding_energy_from_the_valence_band_top_eV": 484.19, "binding_energy_shift_eV": -0.71, "initial_state_part_eV": -2.43, "screening_part_eV": 1.72, "counted_from": "the valence band's top", "reference_counted_from": "the Fermi level"}, "structure": {"cell": {"a": 4.158, "c": 13.315}, "sites": [["Ba", "4e", 0, 0, 0.3539], ["Sn", "2a", 0, 0, 0], ["O", "4c", 0, 0.5, 0], ["O", "4e", 0, 0, 0.1552]], "relaxed_in": "r²SCAN", "starting_structure": "a measured one from the Crystallography Open Database"}, "ground_state": {"method": "r²SCAN", "program": "our DFT code", "energy_above_hull_meV_per_atom": 0, "magnetic_order": "none"}, "run_times": {"this_property": ["Our DFT code, r²SCAN DFPT permittivity and Born charges with their ground state (7 atoms, 72 k-points, 72-point k-mesh for the density and further k-points of its own for the field's response): 16 s on 4 vCPUs (AMD EPYC).", "pydefect, image-charge correction: 2 s on 4 vCPUs (AMD EPYC).", "Its runs, timed or not, include those on its reference."]}}